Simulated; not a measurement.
{"formula": "Hf3Ta3FeGa2", "space_group": "P-62m", "property": "relaxed structure and formation energy", "method": {"name": "r²SCAN", "program": "dft", "known_error": "On magnetic metals in our tests, it missed measured formation enthalpies by 0.08 eV per atom and volumes by 2% on average. Its competing phases and elements may have used any of our builds. Put on one zero, their energies agreed within 0.13 meV per atom in nine of ten, but about one magnetic run in fifty ended in another state."}, "notes": ["A learned potential took the relaxation's first steps, and DFT finished it. No distortion of lower symmetry was looked for, except any that an order of spins or orbitals brings, so the crystal may be unstable against one.", "The values with spin–orbit coupling rest on a further run, with no atom moved and the spins started along c. All the others leave it out.", "The hull is built from a list of measured and predicted phases of these elements, in the same method. Most of those were relaxed by a learned potential and then loosely by DFT, which in a few left the potential's cell as it was.", "In our tests the cohesive energies of 22 transition metals missed by 0.4 eV per atom on average, and a compound carries its elements' errors in proportion.", "The states at the Fermi level are averaged over about 0.1 eV.", "Our list of phases has no other structure of this formula, so none was compared.", "r²SCAN puts the magnetic metals Cr, Fe and Co too low in energy beside many of their compounds, so one that has been made can seem unstable, most of all where that element is among its competing phases. In our tests, the formation energies of CoSb, Co₂P, Zr₂Co, HfCo₂, FeGe, FeSi and Cr₃Si lay about 0.1 to 0.2 eV per atom above measured ones, but those of Pt's alloys with Cr or Fe (CrPt₃, FePt, FePt₃ and Fe₃Pt) lay about as far below."], "caution": "Some of these results are doubtful; see the notes after them.", "values": {"formation_energy_eV_per_atom": -0.292, "energy_above_hull_meV_per_atom": 55, "cohesive_energy_eV_per_atom": 6.21, "band_gap_eV": 0.0, "states_at_fermi_level_per_eV_per_atom": 0.63, "unenhanced_sommerfeld_coefficient_mJ_per_K2_per_mol_of_atoms": 1.49, "density_g_per_cm3": 13.26, "volume_Å3_per_atom": 17.72, "magnetic_order": "antiferromagnetic", "kind_of_order_is_decided_in_this_method": true, "net_moment_μB_per_formula_unit": 0.0, "formation_energy_with_spin_orbit_eV_per_atom": -0.298, "band_gap_with_spin_orbit_eV": 0.0, "states_at_fermi_level_with_spin_orbit_per_eV_per_atom": 0.65, "dimensions_of_bonding": 3, "is_polar": false, "nearest_neighbours_Å": {"Ta–Fe": 2.47, "Hf–Ga": 2.81}, "neighbours": {"Hf": "4 Ga at 2.81 Å, 1 Fe at 3.03 Å, 6 Ta at 3.10 Å and 2 Hf at 3.26 Å", "Ta": "2 Fe at 2.47 Å (82° apart), 2 Ga at 2.88 Å, 6 Hf at 3.10 Å and 4 Ta (2 at 3.22 and 2 at 3.26 Å)", "Fe": "6 Ta at 2.47 Å and 3 Hf at 3.03 Å", "Ga": "6 Hf at 2.81 Å, 3 Ta at 2.88 Å and 2 Ga at 3.26 Å"}, "shortest_distances_of_other_pairs_Å": {"Fe–Fe": 3.26}, "lowest_mixture_of_other_formulas": [{"formula": "Hf3Ta2Ga3", "space_group": "P6_3/mcm", "share_of_atoms": 0.444, "formation_energy_eV_per_atom": -0.506, "structure_is_by_analogy": true}, {"formula": "Ta", "space_group": "P-42_1m", "share_of_atoms": 0.222, "formation_energy_eV_per_atom": -0.01, "lies_below_the_elements_reference": true, "structure_is_from": "the Materials Project"}, {"formula": "HfFe2", "space_group": "Fd-3m", "share_of_atoms": 0.167, "formation_energy_eV_per_atom": -0.256, "structure_is_from": "the Materials Project"}, {"formula": "Hf2Ga", "space_group": "I4/mcm", "share_of_atoms": 0.167, "formation_energy_eV_per_atom": -0.466, "structure_is_from": "the Materials Project"}], "energy_above_that_mixture_meV_per_atom": 55}, "structure": {"cell": {"a": 7.521, "c": 3.256}, "sites": [["Hf", "3f", 0.4022, 0, 0], ["Ta", "3g", 0.7525, 0, 0.5], ["Fe", "1a", 0, 0, 0], ["Ga", "2d", "1/3", "2/3", 0.5]], "relaxed_in": "r²SCAN", "before_relaxation": {"source": "a calculated one from the Open Quantum Materials Database", "space_group": "P-62m", "cell": {"a": 7.541, "c": 3.277}, "sites": [["Hf", "3f", 0.4022, 0, 0], ["Ta", "3g", 0.7518, 0, 0.5], ["Fe", "1a", 0, 0, 0], ["Ga", "2d", "1/3", "2/3", 0.5]]}}, "notes_on_the_results": {"notes": ["The formation energy is relative to hcp Hf, bcc Ta, ferromagnetic bcc Fe and α-Ga.", "DFT often gives a metal weak moments that the real one lacks, so this one's may not be real."]}, "run_times": {"relaxation_and_ground_state": ["The learned potential PET-OMat, first guess at the structure, which DFT may not use (9 atoms): 8 s on 4 vCPUs (Intel Xeon).", "r²SCAN single point, 11 runs (9 atoms): from 15 s (324 k-points, light settings) to 83 s (720 k-points, spin-polarised) on 4 vCPUs (AMD EPYC), summing to 6.5 min.", "r²SCAN single point, 6 runs (18 atoms, spin-polarised): from 25 s (150 k-points, light settings) to 1.8 min (360 k-points) on 16 vCPUs (AMD EPYC), summing to 5.5 min.", "r²SCAN relaxation (9 atoms, 300 k-points, 5 steps): 33 s on 4 vCPUs (AMD EPYC).", "r²SCAN relaxation, 9 runs: from 17 s (9 atoms, 735 k-points, 5 steps) to 89 s (18 atoms, 112 k-points, spin-polarised, 6 steps) on 16 vCPUs (AMD EPYC), summing to 6.2 min.", "r²SCAN single point, 4 runs (spin-polarised, light settings): from 2.1 min (18 atoms, 162 k-points) to 13 min (36 atoms, 144 k-points) on 16 vCPUs (AMD EPYC), summing to 23 min.", "r²SCAN relaxation, 2 runs (18 atoms, 135 k-points, spin-polarised, 7 steps): 7.4 to 15 min each on 16 vCPUs (AMD EPYC).", "r²SCAN single point with band energies (18 atoms, 288 k-points, bands at 147 k-points, spin-polarised): 99 s on 16 vCPUs (AMD EPYC).", "r²SCAN single point with density of states (18 atoms, 72 k-points, 576-point k-mesh for the density of states, spin-polarised): 64 s on 16 vCPUs (AMD EPYC).", "r²SCAN+SOC single point with density of states (18 atoms, 72 k-points, 576-point k-mesh for the density of states): 2.9 min on 16 vCPUs (AMD EPYC).", "Together these used 17 vCPU-hours."]}}